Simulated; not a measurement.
{"formula": "CaPdSb2", "space_group": "Cmcm", "property": "relaxed structure and formation energy", "method": {"name": "r²SCAN+rVV10", "program": "dft"}, "notes": ["A learned potential took the relaxation's first steps, and DFT finished it. No distortion of lower symmetry was looked for, except any that an order of spins or orbitals brings, so the crystal may be unstable against one.", "The values with spin–orbit coupling rest on a further run, with no atom moved. All the others leave it out.", "The hull is built from a list of measured and predicted phases of these elements, in the same method. Most of those were relaxed by a learned potential and then loosely by DFT, which in a few left the potential's cell as it was.", "In our tests the cohesive energies of 22 transition metals missed by 0.4 eV per atom on average, and a compound carries its elements' errors in proportion.", "The states at the Fermi level are averaged over about 0.1 eV.", "A label such as Sb1 counts that element's sites, in the structure's order.", "The formation energy is relative to fcc Ca, fcc Pd (ferromagnetic in r²SCAN+rVV10, unlike the real metal; the moments lower that metal by about 10 meV per Pd atom) and rhombohedral Sb."], "values": {"formation_energy_eV_per_atom": -0.687, "energy_above_hull_meV_per_atom": 98, "cohesive_energy_eV_per_atom": 3.75, "band_gap_eV": 0.0, "states_at_fermi_level_per_eV_per_atom": 0.35, "unenhanced_sommerfeld_coefficient_mJ_per_K2_per_mol_of_atoms": 0.82, "density_g_per_cm3": 6.45, "volume_Å3_per_atom": 25.09, "magnetic_order": "none", "formation_energy_with_spin_orbit_eV_per_atom": -0.684, "band_gap_with_spin_orbit_eV": 0.0, "states_at_fermi_level_with_spin_orbit_per_eV_per_atom": 0.35, "dimensions_of_bonding": 3, "is_polar": false, "nearest_neighbours_Å": {"Pd–Sb": 2.59, "Ca–Sb": 3.33}, "neighbours": {"Ca": "10 Sb at 3.33 to 3.83 Å and 4 Pd at 3.57 Å", "Pd": "5 Sb (1 at 2.59, 2 at 2.67 and 2 at 2.76 Å) and 4 Ca at 3.57 Å", "Sb1": "1 Pd at 2.59 Å, 2 Sb at 2.85 Å and 6 Ca (2 at 3.39 and 4 at 3.53 Å)", "Sb2": "4 Pd (2 at 2.67 and 2 at 2.76 Å), 4 Sb at 3.33 Å and 4 Ca (2 at 3.33 and 2 at 3.83 Å)"}, "lowest_mixture_of_other_formulas": [{"formula": "PdSb2", "space_group": "Pa-3", "share_of_atoms": 0.375, "formation_energy_eV_per_atom": -0.353, "structure_is_from": "the Materials Project"}, {"formula": "CaPdSb", "space_group": "Pnma", "share_of_atoms": 0.375, "formation_energy_eV_per_atom": -1.013, "structure_is_from": "the Materials Project"}, {"formula": "CaSb", "space_group": "P-62m", "share_of_atoms": 0.25, "formation_energy_eV_per_atom": -1.09, "structure_is_by_analogy": true}], "energy_above_that_mixture_meV_per_atom": 98}, "structure": {"cell": {"a": 4.337, "b": 18.544, "c": 4.992}, "sites": [["Ca", "4c", 0, 0.1035, 0.25], ["Pd", "4c", 0, 0.3236, 0.25], ["Sb", "4c", 0, 0.4631, 0.25], ["Sb", "4c", 0, 0.7399, 0.25]], "relaxed_in": "r²SCAN+rVV10", "before_relaxation": {"source": "a guess, made by putting other elements into another crystal's structure, and relaxing or resizing it with learned potentials", "space_group": "Cmcm", "cell": {"a": 4.394, "b": 18.285, "c": 5.089}, "sites": [["Ca", "4c", 0, 0.1044, 0.25], ["Pd", "4c", 0, 0.3225, 0.25], ["Sb", "4c", 0, 0.4642, 0.25], ["Sb", "4c", 0, 0.7386, 0.25]]}}, "notes_on_the_results": {"notes": ["Another structure of this formula, one from Alexandria in space group P4/nmm, lies 58 meV per atom below the crystal. That structure has a formation energy of −0.744 eV per atom and 24.2 Å³ per atom, and is listed with 8 atoms in its primitive cell. On its own mesh of k-points, that structure's gap is zero in r²SCAN+rVV10.", "The relaxed crystal is itself among the listed phases, one built by analogy with a form of BaPdSb₂.", "No moments survive from a start with parallel spins."], "on_the_method": {"known_error": "On compounds with a large volume per atom in our tests, it missed measured formation enthalpies by 0.06 eV per atom and volumes by 1.7% on average. Its competing phases and elements may have used any of our builds. Put on one zero, their energies agreed within 0.13 meV per atom in nine of ten, but about one magnetic run in fifty ended in another state."}}, "run_times": {"relaxation_and_ground_state": ["The learned potential PET-MAD, first guess at the structure, which DFT may not use (8 atoms): 13 s on 4 vCPUs (AMD EPYC).", "r²SCAN+rVV10 single point, 3 runs (8 atoms): from 14 s (160 k-points, light settings) to 25 s (160 k-points, spin-polarised, light settings) on 4 vCPUs (Intel Xeon), summing to 56 s.", "r²SCAN+rVV10 single point (8 atoms, 450 k-points): 11 s on 16 vCPUs (Intel Xeon).", "r²SCAN+rVV10 relaxation, 2 runs (8 atoms): 13 s (216 k-points, 5 steps) and 21 s (450 k-points, 7 steps) on 16 vCPUs (Intel Xeon).", "r²SCAN+rVV10 single point with band energies (8 atoms, 216 k-points, bands at 214 k-points): 13 s on 16 vCPUs (Intel Xeon).", "r²SCAN+rVV10 single point with density of states (8 atoms, 100 k-points, 800-point k-mesh for the density of states): 5 s on 16 vCPUs (AMD EPYC).", "r²SCAN+rVV10+SOC single point with density of states (8 atoms, 100 k-points, 800-point k-mesh for the density of states): 42 s on 16 vCPUs (Intel Xeon).", "Together these used 33 vCPU-minutes."]}}